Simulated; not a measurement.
{"formula": "InCrO4F", "space_group": "C2/m", "property": "spin–orbit splittings at the band edges", "method": {"name": "r²SCAN with spin–orbit coupling", "program": "dft", "known_error": "In our tests on 11 semiconductors with no atom heavier than tellurium, r²SCAN's split-off energies were typically 5% under the measured ones (in Carrier and Wei, arXiv:cond-mat/0403409), while its gaps are usually too narrow, and its spin splittings have had only one test against measurement (Sakano et al., arXiv:1205.3005)."}, "notes": ["The bands, and so the gap, were made self-consistent with spin–orbit coupling, with no atom moved.", "The crystal has an inversion, which with time reversal keeps every level twofold, so no band's spins are split.", "Coordinates of k are in the reciprocal axes of the conventional cell.", "The remaining notes are on the crystal's structure and ground state.", "In a chromate or an alkali metal's vanadate, the gap in r²SCAN can be too wide, as four were by 15 to 23% in our tests."], "values": {"r²SCAN_gap_without_the_coupling_eV": 2.73, "r²SCAN_gap_with_the_coupling_eV": 2.73, "valence_top_at": "Γ", "conduction_bottom_at": "near k = (0.75, 0, −0.12)", "valence_spin_splitting_meV": 0, "valence_spin_splitting_coefficient_α_eV_Å": 0, "conduction_spin_splitting_meV": 0, "conduction_spin_splitting_coefficient_α_eV_Å": 0}, "structure": {"cell": {"a": 8.607, "b": 6.9, "c": 8.431, "beta": 119.31}, "sites": [["In", "4i", 0.1744, 0, 0.2082], ["Cr", "4i", 0.3528, 0, 0.6885], ["O", "4i", 0.1998, 0, 0.4724], ["O", "4i", 0.4515, 0, 0.2982], ["O", "8j", 0.1703, 0.3081, 0.2114], ["F", "4i", 0.1065, 0, 0.9325]], "relaxed_in": "r²SCAN", "starting_structure": "a calculated one from the Alexandria database"}, "ground_state": {"method": "r²SCAN", "program": "dft", "energy_above_hull_meV_per_atom": 0, "magnetic_order": "none"}, "notes_on_the_results": {"notes": ["Without the coupling, neither edge is a threefold level that lies clear of the other bands, so no split-off energy is given."]}, "run_times": {"this_property": ["r²SCAN+SOC single point with band energies (14 atoms, 48 k-points, with a search for the band edges over many further k-points): 11 s on 16 vCPUs (AMD EPYC)."]}}